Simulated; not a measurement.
{"formula": "ZrPd3", "space_group": "P6_3/mmc", "property": "relaxed structure and ground state", "method": {"name": "r²SCAN0", "program": "dft", "in_general": "The crystal is relaxed with density functional theory in a plane-wave PAW code, using r²SCAN0, a hybrid of r²SCAN with a quarter of exact exchange, with spin. DFT starts from a learned potential's guess (PET-MAD or PET-OMat) where that lies near the starting structure, and from the starting structure too where the guess goes far. A few collinear magnetic orders are tried wherever a moment survives, and the relaxation keeps the starting symmetry unless such an order lowers it. All this is at 0 K, for perfectly ordered crystals, without zero-point energy, spin–orbit coupling, a Hubbard U or long-range dispersion forces. Here r²SCAN relaxes each crystal first and searches its magnetic orders. r²SCAN0 then relaxes it again on a coarser k-mesh, and its energy is corrected to the usual mesh by the change that r²SCAN shows between the two. In HSE06, where we tested it, that leaves an error of about 2 meV per atom in an insulator, and up to 20 in a metal. Where both functionals give a crystal no moments and a gap of over 0.15 eV, and r²SCAN shows that the coarser mesh displaces its structure, that is corrected in the same way."}, "notes": ["r²SCAN0 began from r²SCAN's result, and ran on a coarser k-mesh. Its energy is corrected to the usual mesh by the change that r²SCAN shows between the two, which in a metal leaves it uncertain by 5 to 20 meV per atom."], "values": {"volume_Å3_per_atom": 15.74, "density_g_per_cm3": 10.83, "formation_energy_eV_per_atom": -1.001, "band_gap_eV": 0.0, "magnetic_order": "none"}, "structure": {"cell": {"a": 5.613, "c": 9.229}, "sites": [["Zr", "2a", 0, 0, 0], ["Zr", "2c", "1/3", "2/3", 0.25], ["Pd", "6g", 0.5, 0, 0], ["Pd", "6h", 0.8304, 0.6608, 0.25]], "relaxed_in": "r²SCAN0", "starting_structure": "a measured one from the Crystallography Open Database", "before_relaxation": {"space_group": "P6_3/mmc", "cell": {"a": 5.612, "c": 9.235}, "sites": [["Zr", "2a", 0, 0, 0], ["Zr", "2c", "1/3", "2/3", 0.25], ["Pd", "6g", 0.5, 0, 0], ["Pd", "6h", 0.833, 0.666, 0.25]]}}, "measured": ["Measured at an unlisted temperature: a = 5.612 Å and c = 9.235 Å (Transactions of the Metallurgical Society of AIME 215, 976, 1959; COD 1523504). The relaxed volume is the same. In the measured cell, the relaxed fractional coordinates put every atom within 0.03 Å of its measured place."], "notes_on_the_results": {"notes": ["Relaxed ZrPd₃: space group P6_3/mmc, 16 atoms in the primitive cell, 15.74 Å³ per atom, 10.83 g/cm³", "Neighbours: Zr1 has 12 Pd (6 at 2.81 and 6 at 2.84 Å) [cuboctahedron]. Zr2 has 12 Pd (6 at 2.81 and 6 at 2.82 Å) [anticuboctahedron]. Pd1 has 4 Zr (2 at 2.81 and 2 at 2.82 Å) and 8 Pd at 2.81 Å [cuboctahedron]. Pd2 has 8 Pd (2 at 2.76, 4 at 2.81 and 2 at 2.86 Å) and 4 Zr (2 at 2.81 and 2 at 2.84 Å) [anticuboctahedron]. The shortest Zr–Zr distance is 3.98 Å.", "Formation energy: −1.001 eV per atom, from ω-Zr (space group P6/mmm; r²SCAN0 puts this form 18 meV per atom lower than hcp Zr) and fcc Pd (space group Fm-3m, ferromagnetic in the lowest state that our search found in r²SCAN0, unlike the real metal).", "Magnetism: no moments. No lower state with moments came from a search in r²SCAN, or from a start with high spins in r²SCAN0.", "r²SCAN had relaxed the crystal to 16.00 Å³ per atom.", "Band gap (r²SCAN0): none, so it is a metal."]}, "run_times": {"this_calculation": ["r²SCAN single point, 7 runs (16 atoms): from 8 s (75 k-points) to 27 s (486 k-points) on 4 vCPUs (AMD EPYC), summing to 2.2 min.", "r²SCAN relaxation (16 atoms, 196 k-points, 5 steps): 11 s on 16 vCPUs (AMD EPYC).", "r²SCAN0 single point (16 atoms, 75 k-points): 86 s on 16 vCPUs (AMD EPYC).", "r²SCAN0 single point, 2 runs (16 atoms, 75 k-points, spin-polarised): 3.9 to 6.3 min each on 32 vCPUs (AMD EPYC).", "r²SCAN0 relaxation (16 atoms, 75 k-points, 5 steps): 5.9 min on 16 vCPUs (AMD EPYC).", "Together these used 7.6 vCPU-hours."]}}